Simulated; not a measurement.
{"formula": "DyTeI", "space_group": "Pmmn", "property": "refractive index and optical absorption", "method": {"name": "r²SCAN+rVV10 by independent particles, moved to HSE06's gap, without excitons, local fields, phonons or spin–orbit coupling", "program": "our DFT code", "known_error": "We have no test with 4f electrons held in the core, and in our tests on 54 other crystals with direct gaps over 1.2 eV, it missed the refractive index measured below the gap by 3% on average."}, "notes": ["The onsets share the error of HSE06's gap. In our tests on six semiconductors with 4f electrons in the core, HSE06's gap was narrower than the measured one, mostly an edge of absorption, by 0.35 eV on average and by up to 0.6.", "The remaining notes are on the crystal's structure and ground state.", "Dy is calculated as trivalent, with its 4f electrons held in the core, so their moment and levels are left out. Its PAW file is pslibrary's, regenerated with an added f projector that was set by agreement with VASP.", "The gap in r²SCAN+rVV10 is typically 20 to 30% too narrow, by our tests.", "With spin–orbit coupling a gap in r²SCAN+rVV10 is usually too narrow, so it needn't be nearer the real one than the gap without.", "The ground state's values with spin–orbit coupling are our DFT code's without it, plus the changes that VASP finds in r²SCAN, since our DFT code can't add it with our PAW files that hold 4f electrons in the core."], "caution": "Some of these results are doubtful; see the notes after them.", "structure": {"origin_choice": 2, "cell": {"a": 4.31, "b": 6.08, "c": 8.64}, "sites": [["Dy", "2a", 0.25, 0.25, 0.1343], ["Te", "2b", 0.25, 0.75, 0.1185], ["I", "2b", 0.25, 0.75, 0.6199]], "relaxed_in": "r²SCAN+rVV10", "starting_structure": "a calculated one, made by putting other elements into a structure from the Materials Project or the Crystallography Open Database and relaxing it with the learned potential PET-OMat"}, "values": {"refractive_index_at_long_wavelengths": 2.49, "electronic_permittivity": 6.22, "refractive_index_at_589_nm": 2.77, "refractive_index_at_589_nm_by_polarisation": {"along a": 2.75, "along b": 2.98, "along c": 2.56}, "birefringence_at_long_wavelengths": 0.236, "birefringence_at_589_nm": 0.424, "abbe_number": null, "onset_of_direct_absorption_at_1_per_μm_eV": 2.78, "onset_above_band_gap_eV": 0.79, "onset_of_direct_absorption_at_10_per_μm_eV": 2.97, "direct_absorption_at_589_nm_per_μm": 0, "efficiency_of_an_ideal_solar_cell_0.5_μm_thick_by_direct_absorption_percent": 5.8}, "ground_state": {"method": "r²SCAN+rVV10", "program": "our DFT code", "energy_above_hull_meV_per_atom": 4, "magnetic_order_without_4f_moments": "none"}, "notes_on_the_results": {"notes": ["Every transition is moved up by 0.37 eV, which makes the least direct gap 2.02 eV, as in HSE06. The band gap in HSE06 is 1.99 eV, and without phonons nothing is absorbed between the two.", "The transition across r²SCAN+rVV10's least direct gap, at Γ, is forbidden or nearly so: its Kane energy 2|p|²/m is under 0.01 eV. The first transition at that point whose mean Kane energy is 1 eV or more lies 0.77 eV higher.", "Direct absorption that is under 1 per μm, but can still matter in a thick piece, begins at the least direct gap of 2.02 eV.", "Some polarisation reaches 1 per μm at 2.76 eV, and at 3.06 eV all of them do, a spread of 0.30 eV. By axis, it is first reached at 2.93 eV along a, 2.76 eV along b and 3.06 eV along c.", "Up to 9 eV, the mean ε₂, smoothed by 0.1 eV, has peaks of 10 at 3.4 eV and 7.3 at 7.0 eV.", "The mean index rises by 0.3233 from 656 to 486 nm, for an Abbe number of 5.5, which doesn't count, since the crystal absorbs at or near those wavelengths.", "Sunlight (AM1.5G) offers 14.9 mA/cm² above the band gap of 1.99 eV, of which a film 500 nm thick on a mirror, with no reflection at its front, absorbs 3.8. With only the radiative loss of a perfect absorber with that gap, a film's efficiency would be 5.8%.", "Local fields would lower the index and the absorption most for light polarised perpendicular to its layers. In our tests on four layered semiconductors, that index less the one within the layers was 0.2 to 0.6 too high, so a large birefringence may be half the real one, and a small one many times too small or of the wrong sign. If p, d or f levels of Te and I form a band edge, spin–orbit coupling mixes them, which can brighten a weak or forbidden transition, though not one that parity forbids, and can shrink the spread between polarisations. The 4f electrons of Dy are held in the core, so every transition from or to them is missing, and the real crystal can absorb light below these onsets.", "Spin–orbit coupling, which is left out, narrows the least direct gap by an estimated 0.25 eV, and may move the onsets by as much.", "The remaining notes are on the crystal's structure and ground state.", "The crystal's relaxation moved far from the starting structure.", "The ground state's band edges weren't searched for again with spin–orbit coupling, so its gap with that may be too wide."]}, "run_times": {"this_property": ["Our DFT code, HSE06 single point with band energies (6 atoms, 54 k-points, bands at 4 k-points): 2.5 min on 16 vCPUs (Intel Xeon).", "Our DFT code, r²SCAN+rVV10 single point with independent-particle optics (6 atoms, 80 k-points, 40-point k-mesh for the optics, 93 bands, k·p interpolation between the k-points): 1.7 min on 4 vCPUs (Intel Xeon).", "Our DFT code, r²SCAN+rVV10 single point with independent-particle optics (6 atoms, 80 k-points, 1 k-point for the optics, 24 empty bands): 32 s on 4 vCPUs (Intel Xeon).", "Together these used 50 vCPU-minutes."]}}